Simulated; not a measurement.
{"formula": "CrB2", "space_group": "P6/mmm", "property": "sound speeds, the Debye temperature, and rough estimates of the thermal conductivity", "method": {"name": "Christoffel's equation for sound, starting from the crystal as relaxed in optB88-vdW", "program": "VASP 6.6.1", "run_in": "optB88-vdW", "by_quantity": ["Debye temperature, longitudinal speed of sound, transverse speed of sound: optB88-vdW, from the elastic constants"], "in_general": "The elastic constants, from strained cells in the ground state's own method, give the speeds and the Debye temperature. Cahill's model gives the conductivity of a glass, and Slack's formula a rough one for the crystal, with no scattering calculated and the anharmonicity guessed from Poisson's ratio. In our test on 51 measured crystals, with r²SCAN's elastic constants, Slack's was typically off by a factor of 2.6, either way. The ground state's own program gives the stresses. Our own scripts fit the elastic constants to them, and apply the published formulas."}, "values": {"longitudinal_sound_speed_of_a_polycrystal_in_km/s": 9.67, "shear_sound_speed_of_a_polycrystal_in_km/s": 5.88, "Debye_mean_of_the_sound_speeds_in_km/s": 6.44, "highest_sound_speed_in_any_direction_in_km/s": 10.65, "lowest_sound_speed_in_any_direction_in_km/s": 5.11, "acoustic_impedance_of_a_polycrystal_in_MRayl": 50.9, "Debye_temperature_from_the_elastic_constants_in_K": 970, "least_lattice_thermal_conductivity_at_300_K_by_Cahill's_model_in_W/(m_K)": 1.85, "lattice_thermal_conductivity_at_300_K_by_Slack's_formula_in_W/(m_K)": null}, "structure": {"cell": {"a": 2.953, "c": 3.072}, "sites": [["Cr", "1a", 0, 0, 0], ["B", "2d", "1/3", "2/3", 0.5]], "relaxed_in": "optB88-vdW", "starting_structure": "a measured one from the Crystallography Open Database"}, "notes_on_the_results": {"notes": ["Sound, from the elastic constants by VASP's optB88-vdW: in a polycrystal 9.67 km/s lengthwise and 5.88 in shear, from a bulk modulus of 250 GPa, a shear modulus of 182 GPa and a density of 5.27 g/cm³. Its acoustic impedance is 50.9 MRayl.", "The three waves' speeds in km/s are 10.65, 6.65 and 5.11 along a; 9.03, 5.11 and 5.11 along c. Over all directions they range from 5.11 to 10.65.", "Debye temperature: 970 K, from a mean speed of 6.44 km/s, which is over the single crystal's directions and weights the slowest waves most.", "Cahill's model gives 1.85 W/(m K) at 300 K for the conductivity that its lattice would have as a glass, which is roughly the least that it could have.", "In optB88-vdW it is a metal, whose electrons carry and scatter heat, so Slack's estimate is left out."]}, "run_times": {"this_calculation": ["The learned potential PET-OMat, finite-difference Hessian to precondition DFT's relaxation, 7 runs (12 atoms): 10 to 11 s each on 4 vCPUs (AMD EPYC), summing to 71 s.", "VASP, optB88-vdW relaxation in a fixed cell for the elastic constants, 7 runs (12 atoms, 2,090 k-points, spin-polarised): from 12 min (2 steps) to 54 min (4 steps) on 16 vCPUs, summing to 4.2 h.", "Together these used 67 vCPU-hours."]}}